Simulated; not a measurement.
{"formula": "Ca2MgPt2Al3", "space_group": "Cm", "property": "electric field gradients and quadrupole couplings", "method": {"name": "r²SCAN", "program": "dft", "known_error": "These runs use's own PAW data, which differ from the ground state's."}, "notes": ["The gradients are for atoms at rest. Vzz is the tensor's principal value of largest size. A coupling is the size of eQVzz/h, for the isotope's tabulated quadrupole moment Q (Stone, IAEA, INDC(NDS)-0833, 2021). A site's number counts its element's sites in the structure's order.", "Spin–orbit coupling is left out, which can move the gradients at and beside Pt. In our tests it moved some heavy elements' by next to nothing, and Bi's in Bi₂Se₃ by over half."], "caution": "Some of these results are doubtful; see the notes after them.", "values": {"sites": {"Ca1": {"Vzz_1e21_V_per_m2": -3.81, "asymmetry": 0.79, "isotope": "43Ca", "quadrupole_coupling_size_MHz": 3.76, "highest_NQR_line_MHz": 0.752}, "Ca2": {"Vzz_1e21_V_per_m2": -3.19, "asymmetry": 0.97, "isotope": "43Ca", "quadrupole_coupling_size_MHz": 3.14, "highest_NQR_line_MHz": 0.605}, "Mg": {"Vzz_1e21_V_per_m2": 1.87, "asymmetry": 0.3, "isotope": "25Mg", "quadrupole_coupling_size_MHz": 8.98, "highest_NQR_line_MHz": 2.65}, "Pt1": {"Vzz_1e21_V_per_m2": 23.9, "asymmetry": 0.55, "Vzz_axis": "at 66° to its shortest bond (to Al)"}, "Pt2": {"Vzz_1e21_V_per_m2": 17.1, "asymmetry": 0.45, "Vzz_axis": "at 56° to its shortest bond (to Al)"}, "Al1": {"Vzz_1e21_V_per_m2": 2.88, "asymmetry": 0.34, "isotope": "27Al", "quadrupole_coupling_size_MHz": 10.2, "highest_NQR_line_MHz": 3.0}, "Al2": {"Vzz_1e21_V_per_m2": 2.89, "asymmetry": 0.1, "isotope": "27Al", "quadrupole_coupling_size_MHz": 10.2, "highest_NQR_line_MHz": 3.07}, "Al3": {"Vzz_1e21_V_per_m2": 2.3, "asymmetry": 0.03, "isotope": "27Al", "quadrupole_coupling_size_MHz": 8.16, "highest_NQR_line_MHz": 2.45}}}, "structure": {"cell": {"a": 10.479, "b": 4.248, "c": 7.394, "beta": 89.81}, "sites": [["Ca", "2a", 0, 0, 0], ["Ca", "2a", 0.117, 0, 0.5163], ["Mg", "2a", 0.4027, 0, 0.3184], ["Pt", "2a", 0.2722, 0, 0.0086], ["Pt", "2a", 0.8353, 0, 0.5256], ["Al", "2a", 0.389, 0, 0.7083], ["Al", "2a", 0.7215, 0, 0.8278], ["Al", "2a", 0.7265, 0, 0.2072]], "relaxed_in": "r²SCAN", "starting_structure": "a calculated one from the Open Quantum Materials Database"}, "ground_state": {"method": "r²SCAN", "program": "dft", "energy_above_hull_meV_per_atom": 7, "magnetic_order": "none"}, "notes_on_the_results": {"notes": ["By Löwdin's projections in the DFT code, Pt1's d orbitals hold 9.11 electrons, and dxy + dx²−y² − (dxz + dyz)/2 − dz² is −0.09, with z along the axis of Vzz; Pt2's d orbitals hold 9.16 electrons, and dxy + dx²−y² − (dxz + dyz)/2 − dz² is −0.04, with z along the axis of Vzz. These counts move charge from anions to cations, so they compare only between sites with like neighbours, and to about 0.03 electron. A positive imbalance makes Vzz more positive, but uneven p orbitals, which aren't counted, often outweigh it.", "The gradient at Pt1 and Pt2 is what is left of large parts that cancel.", "At Ca1, Ca2, Mg, Al1, Al2 and Al3, a coarser mesh of k-points may change the gradient by up to a quarter, or by 0.04 × 10²¹ V/m² where it is small.", "We haven't compared a gradient at Pt1 and Pt2 with measurement, so the known error doesn't cover it.", "Where the asymmetry is near 1, Vzz's sign and axis say little."]}, "run_times": {"this_property": ["r²SCAN single point with electric field gradients (8 atoms, 2,520 k-points): 6.4 min on 4 vCPUs (Intel Xeon).", "r²SCAN single point with electric field gradients on a coarser k-mesh as a check (8 atoms, 1,296 k-points): 3.6 min on 4 vCPUs (Intel Xeon).", "r²SCAN single point (8 atoms, 540 k-points): 13 s on 16 vCPUs (AMD EPYC).", "Together these used 44 vCPU-minutes."]}}